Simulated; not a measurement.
{"formula": "C10H16CoO10", "space_group": "P-1", "property": "effective masses", "method": {"name": "r²SCAN+U+rVV10 without spin–orbit coupling or phonons, as the bare bands' conductivity masses, averaged over each edge's carriers at 300 K", "program": "The DFT code and BoltzTraP2 26.3.1"}, "notes": ["A carrier's mass is the harmonic mean over directions.", "The distance to the next band is the least at one k-point, among the states within 0.1 eV of the edge.", "A density-of-states mass is that of one band with both spins which would hold as many carriers.", "The moments are held in their order, which a real crystal may have lost at 300 K. Another order, even of nearly the same energy, can halve or double a heavy mass.", "Values are capped at 50 mₑ. A heavier mass is only rough, and the interpolation's noise can make it far too light.", "These masses can depend strongly on the U, and with the same U two codes differed by a quarter in one of our tests. Real carriers in such a crystal may hop as small polarons, which are left out.", "Coordinates of k are in the reciprocal axes of the conventional cell.", "The remaining notes are on the crystal's structure and ground state.", "In our tests on oxides, the gap in r²SCAN with a U missed measured ones by 0.5 eV on average, and was about as often too wide as too narrow.", "r²SCAN+U+rVV10 can choose the wrong magnetic order, or give one to a crystal that really has none."], "caution": "Some of these results are doubtful; see the notes after them.", "values": {"electron_mass_mₑ": "over 50", "electron_masses_by_direction_mₑ": {"at 6° from the normal to the bc plane": "over 50", "at 15° from [01−1]": "over 50", "at 25° from [011]": "over 50"}, "electron_density_of_states_mass_mₑ": 12, "effective_density_of_conduction_states_at_300_K_per_cm3": 1.1e+21, "conduction_bottom_at": "zone-boundary point k = (0.5, 0, −0.5)", "distance_to_the_next_conduction_band_of_its_spin_eV": 0.11, "distance_to_the_conduction_bottom_of_the_other_spin_eV": 0.17, "hole_mass_mₑ": 6.6, "hole_masses_by_direction_mₑ": {"at 4° from the normal to the bc plane": 2.8, "along b": 10, "normal to the ab plane": "over 50"}, "hole_density_of_states_mass_mₑ": 6.4, "effective_density_of_valence_states_at_300_K_per_cm3": 4.1e+20, "valence_top_at": "zone-boundary point k = (0.5, 0, 0)", "distance_to_the_next_valence_band_of_its_spin_eV": 0.61, "distance_to_the_valence_top_of_the_other_spin_eV": 0.0}, "structure": {"cell": {"a": 4.816, "b": 5.573, "c": 11.721, "alpha": 93.82, "beta": 93.57, "gamma": 95.48}, "sites": [["Co", "1a", 0, 0, 0], ["H", "2i", 0.0329, 0.7011, 0.6459], ["H", "2i", 0.1594, 0.6915, 0.842], ["H", "2i", 0.2137, 0.366, 0.9232], ["H", "2i", 0.2794, 0.7268, 0.3897], ["H", "2i", 0.3344, 0.3673, 0.5108], ["H", "2i", 0.3951, 0.916, 0.849], ["H", "2i", 0.4528, 0.2943, 0.0132], ["H", "2i", 0.4963, 0.5691, 0.2988], ["C", "2i", 0.018, 0.8324, 0.5819], ["C", "2i", 0.1903, 0.2054, 0.5066], ["C", "2i", 0.1875, 0.7521, 0.2109], ["C", "2i", 0.2096, 0.0376, 0.5893], ["C", "2i", 0.3945, 0.7362, 0.3122], ["O", "2i", 0.0301, 0.3926, 0.7954], ["O", "2i", 0.2628, 0.8206, 0.8926], ["O", "2i", 0.2489, 0.9081, 0.1408], ["O", "2i", 0.2556, 0.3192, 1.0019], ["O", "2i", 0.4059, 0.0589, 0.6792]], "relaxed_in": "r²SCAN+U+rVV10 (U = 2.3 eV on Co)", "starting_structure": "a measured one from the Crystallography Open Database"}, "ground_state": {"method": "r²SCAN+U+rVV10", "program": "dft", "energy_above_hull_meV_per_atom": 147, "magnetic_order": "ferromagnetic", "kind_of_order_is_decided_in_this_method": false}, "notes_on_the_results": {"notes": ["Electrons, whose edge lies at the zone-boundary point k = (0.5, 0, −0.5): 54 mₑ at 6° from the normal to the bc plane, 160 at 15° from [01−1] and 280 at 25° from [011], with a harmonic mean of 110. Their density-of-states mass, that of one band with both spins which would hold as many carriers as all their valleys do, is 12.4 mₑ. At the edge's own wavevector, the next band of its spin lies 0.27 eV higher. Among the states within 0.1 eV of the edge, that vertical distance falls to about 0.11 eV. The other spin's edge lies about 0.17 eV higher.", "The valence band comes within 0.02 eV of its top at the zone-boundary point k = (0.5, 0, −0.5) too.", "Holes, whose edge lies at the zone-boundary point k = (0.5, 0, 0): 2.83 mₑ at 4° from the normal to the bc plane, 10.2 along b and 11000 normal to the ab plane, with a harmonic mean of 6.64. Their band comes within 0.02 eV of that edge at the zone-boundary point k = (0.5, 0, −0.5), where the gap counts as direct. Their density-of-states mass, that of one band with both spins which would hold as many carriers as all their valleys do, is 6.44 mₑ. At the edge's own wavevector, the next band of its spin lies 0.74 eV lower. Among the states within 0.1 eV of the edge, that vertical distance falls to about 0.61 eV. The other spin's edge lies at about the same level.", "The remaining notes are on the crystal's structure and ground state.", "Its volume ends 6% smaller than in the measured structure from which it began. The calculation leaves out thermal and zero-point expansion.", "The lowest calculated mixture of competing phases rests on the fitted energy of Co, with which that metal's compounds are usually off by 0.1 eV for each of its atoms, and seldom by over 0.3. Alloys and other metal-rich compounds of Co are left out in r²SCAN+U+rVV10, and one of them might lower the mixture.", "The magnetic order is undecided, since the lowest states are too close to rank with confidence."], "on_the_method": {"known_error": "We have no test on magnets or on bands as narrow as its electrons' and holes', whose masses depend strongly on the functional and the U, and whose real carriers often hop as small polarons."}}, "run_times": {"this_property": ["r²SCAN+U+rVV10 single point with band energies, 4 runs (37 atoms, 144 k-points, spin-polarised): from 49 s to 78 s (both of those: bands at 320 k-points) on 16 vCPUs (AMD EPYC), summing to 4.0 min.", "BoltzTraP2, band interpolation and Boltzmann transport (37 atoms, 5 bands, 356 irreducible k-points): 3 s on 4 vCPUs (AMD EPYC).", "Together these used 64 vCPU-minutes."]}}